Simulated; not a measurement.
{"formula": "Mg3Ag4Zn2", "space_group": "C2/m", "property": "Bader charges", "method": {"name": "r²SCAN, with Bader's analysis of the density", "program": "our DFT code", "known_error": "In our tests on over 100 crystals, our DFT code's and VASP's mean charges of an element differed by 0.01 e in the median, and by about 0.3 e at most, in perchlorates, where our DFT code's match a calculation with all the electrons."}, "notes": ["Sites are numbered by element in the order of the structure's list, and are given only where an element's atoms differ by 0.05 e or more.", "A Bader charge is not an oxidation state: in a salt it's usually smaller, and in an alloy it also counts how the atoms share the space.", "Our own script averages the atoms' charges, and gives any maximum of the density on a bond between two like atoms of a non-metal or metalloid to those atoms.", "Electrons between the atoms, as in an electride, count as an atom's unless the density has a maximum there."], "values": {"mean_charges_e": {"Mg": 1.54, "Ag": -1.05, "Zn": -0.21}, "charges_of_unlike_sites_e": {"Mg1": 1.59, "Mg2": 1.51, "Ag1": -1.27, "Ag2": -0.82}, "mean_basin_volumes_Å3": {"Mg": 6.3, "Ag": 24.6, "Zn": 17.8}}, "structure": {"cell": {"a": 7.924, "b": 4.565, "c": 8.447, "beta": 89.74}, "sites": [["Mg", "2a", 0, 0, 0], ["Mg", "4i", 0.3333, 0, 0.5719], ["Ag", "4i", 0.0003, 0, 0.3306], ["Ag", "4i", 0.3335, 0, 0.8951], ["Zn", "4i", 0.3334, 0, 0.2218]], "relaxed_in": "r²SCAN", "starting_structure": "a calculated one from the Alexandria database"}, "ground_state": {"method": "r²SCAN", "program": "our DFT code", "energy_above_hull_meV_per_atom": 44, "magnetic_order": "none"}, "notes_on_the_results": {"notes": ["The remaining notes are on the crystal's structure and ground state.", "The crystal's structure is within 0.1 Å of space group P-3m1."]}, "run_times": {"this_property": ["Our DFT code, r²SCAN single point with Bader charges (9 atoms, 605 k-points): 11 s on 16 vCPUs (AMD EPYC)."]}}